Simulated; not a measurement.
{"formula": "SrO", "space_group": "Fm-3m", "property": "the optical frequencies, with the atoms that move in each", "method": {"name": "lattice dynamics at Γ, starting from the crystal as relaxed in revTPSS", "program": "VASP 6.6.1", "run_in": "revTPSS", "as_run": ["VASP calculated the vibrations at Γ from displacements in revTPSS, for the relaxed crystal."], "in_general": "The harmonic frequencies at the zone centre of the primitive cell are calculated in the ground state's own method and magnetic order, for a metal or an insulator. They leave out the longitudinal shift, anharmonicity and the rest of the zone, so they can't show that a crystal is stable. Against 15 or more crystals' measurements, r²SCAN's and HSE06's highest frequency was typically 2 or 3% off, more if soft. Our DFT code gives the force constants, or VASP the forces on displaced atoms, from which our own scripts take them. The scripts impose the crystal's symmetry and the acoustic sum rule, and find the modes."}, "notes": ["VASP calculated the vibrations at Γ from displacements in revTPSS, for the relaxed crystal."], "structure": {"cell": {"a": 5.169}, "sites": [["Sr", "4a", 0, 0, 0], ["O", "4b", 0.5, 0.5, 0.5]], "relaxed_in": "revTPSS", "starting_structure": "a measured one from the Crystallography Open Database"}, "values": {"lowest_optical_vibration_at_Γ_in_cm⁻¹": 206, "highest_vibration_at_Γ_without_the_longitudinal_shift_in_cm⁻¹": 206}, "notes_on_the_results": {"notes": ["Optical vibrations at Γ in cm⁻¹: 206 (×3). Its kinetic energy is 85% O and 15% Sr. In a polar crystal these are the transverse frequencies.", "Each element's frequency in cm⁻¹, if one of its atoms moved in every primitive cell, all in step, with the other atoms held, as a root mean square over sites and directions: Sr 81 and O 189. That leaves out the forces between an atom and its own copies, the nearest 3.7 Å away, so an atom that moved alone could be far faster. The root mean square of all the frequencies at Γ, with the three acoustic ones as zero, is 145 cm⁻¹."]}, "run_times": {"this_calculation": ["VASP, revTPSS forces in one displaced cell for Γ phonons, 2 runs (2 atoms, 7×7×7 k-mesh): 20 to 28 s each on 16 vCPUs (AMD EPYC)."]}}